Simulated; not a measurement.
{"formula": "ScCoIrSi2", "space_group": "I-4m2", "property": "optical response and colour of a metal", "method": {"name": "r²SCAN", "program": "dft", "known_error": "In our tests on 21 metals, its reflectance near 633 nm missed the measured one by 4 percentage points in the median, but by 19 to 28 in copper, TiN and AuAl₂, and in an earlier test by 38 in VN."}, "notes": ["The spectrum is that of independent particles, without local fields or spin–orbit coupling. The free electrons' damping isn't calculated, but taken as 0.1 eV. The transitions between bands are smeared by 0.1 eV, and their lifetimes, which would smooth peaks and dips, are left out.", "A reflectance is a flat surface's at normal incidence, and the colour is that of its mirror reflection in daylight. They and ε are means over polarisations. The film is free-standing and has that mean ε, and the sunlight is AM1.5G. The sphere is far smaller than the wavelength, and a value for a range is a mean over photon energy. The dip is the lowest clear local minimum from 390 to 750 nm, and its place is only rough.", "The lowest plasmon is taken as the first energy at which ε₁ rises through zero with an ε₂ under 2, or under 5 if that zero is sharp. The strongest peak of energy loss can lie far higher. Over 8 eV ε₁ often grazes zero, so the plasmon can be many eV wide, and another zero could have counted. Its energy hasn't been tested against measurement.", "The remaining notes are on the crystal's structure and ground state.", "r²SCAN puts the magnetic metals Cr, Fe and Co too low in energy beside many of their compounds, so one that has been made can seem unstable, most of all where that element is among its competing phases."], "values": {"unscreened_plasma_energy_of_free_electrons_eV": 4.28, "least_unscreened_plasma_energy_over_polarisations_eV": 3.7, "polarisation_of_plasmon_and_onset": "along c", "lowest_plasmon_eV": 18.8, "interband_onset_eV": null, "reflectance_percent": {"450 nm": 47, "550 nm": 40, "633 nm": 55, "650 nm": 56}, "permittivity_at_633_nm": {"ε1": -3.7, "ε2": 18}, "dip_in_reflectance": {"wavelength_nm": 550, "reflectance_percent": 40}, "interband_ε2": {"0.5 eV": 37, "0.75 eV": 37, "1 eV": 26, "1.25 eV": 24, "1.5 eV": 22, "2 eV": 15, "3 eV": 12, "5 eV": 8.0}, "plasmonic_quality_−ε1/ε2_at_633_nm": 0.21, "colour_CIELAB": {"L*": 72, "a*": 10, "b*": -3, "C*": 11}, "sunlight_absorbed_by_an_opaque_piece_percent": 45, "daylight_through_a_10_nm_film_percent": 35, "width_of_hyperbolic_range_eV": 0.0, "absorption_of_a_small_sphere_in_water_um2_per_um3": {"400 to 700 nm": 17, "700 to 1350 nm": 5.4}, "mean_interband_ε2_from_800_to_2500_nm": 29}, "structure": {"cell": {"a": 3.874, "c": 9.724}, "sites": [["Sc", "2a", 0, 0, 0], ["Co", "2c", 0, 0.5, 0.25], ["Ir", "2d", 0, 0.5, 0.75], ["Si", "4e", 0, 0, 0.3793]], "relaxed_in": "r²SCAN", "starting_structure": "a calculated one from the Open Quantum Materials Database"}, "ground_state": {"method": "r²SCAN", "program": "dft", "energy_above_hull_meV_per_atom": 45, "magnetic_order": "none"}, "notes_on_the_results": {"notes": ["The free electrons' plasma energy is 4.28 eV (3.7 across c and 5.3 along c). The plasmon is given for light polarised along c, where the crystal conducts best. That polarisation's ε₁ first rises through zero at 2.07 eV, but with an ε₂ of 6.0 that is too damped to count as a plasmon. The lowest zero that is sharp, or has little loss, is the plasmon at 18.80 eV.", "Up to 8 eV, the mean ε₂ of the transitions between bands has local peaks of 37 at 0.6 eV and 16 at 2.7 eV. For light polarised along c, the ε₂ of the transitions between bands is already over 1 at 0.3 eV, the lowest energy that is looked at, so no onset is given. A clear window, in which it stays under 1 just above the plasmon, is looked for only where the plasmon lies under 5 eV.", "At 633 nm, by axis, ε is −4.1 + 23i across c and −2.9 + 7.1i along c. Depending on the polarisation, it reflects 59% across c and 48% along c, a contrast of 12 points by the unrounded values.", "Between 0.5 and 5 eV, a small sphere of it in water absorbs with its most prominent peak at 2.08 eV, where its cross-section for each volume is 18 μm² per μm³ and ε is 0.35 + 6.0i for the polarisation that absorbs most. By 5 eV that cross-section has risen further, to 53. The sphere's plasmon needs ε₁ near −3.5 and a small ε₂.", "From 0.66 eV to 1.88 eV, ε₁ is negative for one polarisation and positive for another, and that is the widest of several such stretches. But to count as hyperbolic it has to be larger in size than ε₂ in both, and no such range is 0.05 eV wide. Within that stretch it comes nearest at 1.12 eV, where ε is 12 + 26i across c and −29 + 23i along c."]}, "run_times": {"this_property": ["r²SCAN single point with independent-particle optics (5 atoms, 864 k-points, 66 bands, k·p interpolation between the k-points): 50 s on 4 vCPUs (AMD EPYC)."]}}